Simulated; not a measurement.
{"formula": "Mn2Pd6Pt", "space_group": "C2/m", "property": "orbital make-up of the electronic states", "method": {"name": "r²SCAN, with Löwdin's projections of the states", "program": "our DFT code", "known_error": "In our tests on 61 crystals, our DFT code and VASP agreed within 0.05 eV on a centre and 1 point on a share nine times in ten, but another choice of orbitals often changes a share by 10 to 60% of itself, and typically moves a centre by 0.1 eV, or by 0.3 for an early metal's d and 0.7 for a metal's p."}, "notes": ["Our DFT code projects the states on free atoms' orbitals, made orthogonal by Löwdin's method, and our own script averages over energy, so counts and shares are approximate.", "A shell's centre is the mean energy of the middle 80% of its filled states, over all its element's atoms, and its marks are the means around their 10% and 90% points. Its count includes its share of the bonds, so a formally empty shell has one too.", "Energies are from the Fermi level, and states are counted down to −12 eV. A shell may have gaps between its marks, so its centre is a mean and needn't be a level. Weight in a distant band can pull a mark far out, and the centre too.", "Densities of states are of both spins, and are converged to about 5%, except beside narrow peaks and in dips. Those at the Fermi level are averaged over about 0.1 eV, so beside a steep edge they take in its tail.", "The rest of the states lies in shells that aren't named, such as most elements' outer s, or in no orbital, as between the atoms. Most metals' empty p shells aren't projected on, so their neighbours' counts and shares take in part of that weight.", "These states are calculated without spin–orbit coupling, which would split Pt 5d.", "The remaining notes are on the crystal's structure and ground state.", "r²SCAN can give a metal moments that are too large, or that the real one lacks, and can choose the wrong order."], "values": {"filled_shells": {"Mn 3d": {"electrons_per_atom": 5.4, "centre_eV": -2.99, "lower_mark_eV": -4.8, "upper_mark_eV": -1.1}, "Pd 4d": {"electrons_per_atom": 9.3, "centre_eV": -2.65, "lower_mark_eV": -4.7, "upper_mark_eV": -0.7}, "Pt 5d": {"electrons_per_atom": 9.1, "centre_eV": -3.07, "lower_mark_eV": -5.1, "upper_mark_eV": -0.7}}, "states_at_the_fermi_level_per_eV_per_atom": 0.84, "mean_states_per_eV_per_atom_in_ranges_from_the_fermi_level": {"−1.5 to 0 eV": 1.46, "−0.3 to 0 eV": 0.9, "0 to 0.3 eV": 0.54, "0 to 1.5 eV": 0.38}, "shares_at_the_fermi_level_percent": {"Pd 4d": 70, "Pt 5d": 13, "Mn 3d": 5, "the rest": 12}, "states_at_the_fermi_level_per_eV_per_atom_of_its_element": {"Mn 3d": 0.18, "Pd 4d": 0.88, "Pt 5d": 1.01}}, "structure": {"cell": {"a": 11.748, "b": 3.848, "c": 6.246, "beta": 108.34}, "sites": [["Mn", "4i", 0.443, 0, 0.6714], ["Pd", "4i", 0.1074, 0, 0.6633], ["Pd", "4i", 0.2207, 0, 0.3359], ["Pd", "4i", 0.3333, 0, 0.9982], ["Pt", "2a", 0, 0, 0]], "relaxed_in": "r²SCAN", "starting_structure": "a calculated one from the Alexandria database"}, "ground_state": {"method": "r²SCAN", "program": "our DFT code", "energy_above_hull_meV_per_atom": 12, "magnetic_order": "antiferromagnetic"}, "notes_on_the_results": {"notes": ["Within 1.5 eV of the Fermi level the density of states, per eV and atom and averaged over about 0.1 eV, is highest (1.83) at the lower end of that range. Within 1.5 eV of the Fermi level it is lowest (0.24) at +0.80 eV."]}, "run_times": {"this_property": ["Our DFT code, r²SCAN single point with density of states (18 atoms, 10×10×10 k-mesh, 18×18×18 k-mesh for the density of states, spin-polarised): 8.1 min on 16 vCPUs (AMD EPYC)."]}}